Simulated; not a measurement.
{"formula": "Na6CdCl8", "space_group": "Fm-3m", "property": "point defect", "of": {"defect": "interstitial Na"}, "method": {"name": "r²SCAN supercell at one k-point, searched from several starting structures in PBEsol, corrected for its size, and set against HSE06's band edges", "program": "VASP 6.6.1, with our DFT code for the band edges and the permittivity, and pydefect 0.10.1 for the correction"}, "notes": ["Charges from +1 to −1 were calculated, in a supercell of 60 atoms whose images lie 11.2 Å apart. There, at one mean-value k-point, away from Γ, VASP relaxed seven defect structures with PBEsol, and then, with r²SCAN, the best at each charge that the defect held. A relaxation stops, often at its first step in the second functional, once it is predicted to gain under 4 meV more in the first or 8 meV in the second, and that gain is counted. One that runs out of steps may have up to 50 meV left. The size correction (after Kumagai and Oba) uses a static permittivity of 5.4.", "Only its likeliest places were calculated, so a lower one may have been missed. Only the nearest neighbours are listed, so longer bonds may be left out.", "The remaining notes are on the crystal's structure and ground state.", "The gap of a halide in r²SCAN is typically 25 to 35% too narrow, by our tests."], "caution": "Some of these results are doubtful; see the notes after them.", "structure": {"cell": {"a": 11.217}, "sites": [["Na", "24d", 0, 0.25, 0.25], ["Cd", "4a", 0, 0, 0], ["Cl", "8c", 0.25, 0.25, 0.25], ["Cl", "24e", 0.2361, 0, 0]], "relaxed_in": "r²SCAN", "starting_structure": "a calculated one from the Materials Project"}, "values": {"stable_charges": null, "transition_levels": null, "formation_energy_with_fermi_level_at_valence_band_top_eV": null, "formation_energy_with_fermi_level_in_mid_gap_eV": null}, "ground_state": {"method": "r²SCAN", "program": "our DFT code", "energy_above_hull_meV_per_atom": 0, "magnetic_order": "none"}, "notes_on_the_results": {"notes": ["The band edges are HSE06's, by our DFT code, 5.6 eV apart. Aligned by the mean electrostatic potential, HSE06's valence-band top lies 0.55 eV below r²SCAN's, and its conduction-band bottom 0.19 eV above r²SCAN's, whose gap is 4.86 eV with the supercell's settings. Unless it is said below, a deep level stays put while those edges move, so its depth changes by that edge's shift.", "The defect's levels aren't settled, since at a charge of −1 the whole cell rearranged. Started from the same rearrangement, the perfect supercell gains nothing that matters in PBEsol, so the rearrangement is the defect's own, and reaches too far for this cell.", "The study goes on without counting those runs of the defect, so none of the numbers below is settled. That leaves no calculated state at a charge of −1, though one there may be stable. It may lie far lower, so any formation energy below may be far too high, and any charge beyond those that were calculated is a guess. As the Fermi level rises through the gap, the defect's charge goes from +1 to 0. (+1/0) lies 3.99 eV above the valence-band top and 1.61 eV below the conduction-band bottom: its electron traps itself on a single Cd (one with 6 Cl neighbours). That comes from the closed shell's own orbital, counted from the band edge, which avoids the self-interaction that spreads such a carrier. This level moves with that edge, so HSE06's shift is no part of its depth. A missing state could only deepen the donor level.", "At a charge of +1, it has 6 Cl at 2.82 Å. At a charge of 0 the defect has the trapped electron. 54% of its orbital is on one Cd, with 34% in all on four Cl nearby. The Cd's 6 bonds to Cl, of 2.61 to 2.79 Å, lengthen by between 0.17 and 0.32 Å.", "Formation energy, not settled: −0.40 eV with the Fermi level in mid-gap (−3.19 eV at the valence-band top and 0.80 eV at the conduction-band bottom), under the conditions of growth that favour the defect most, with a chemical potential, counted from the element at 0 K, of −2.08 eV for Na, in equilibrium with elemental Cd and solid NaCl from the Materials Project. Under the conditions that favour it least, it costs 0.93 eV more. Where the energy is below zero, the defect would form until it had moved the Fermi level.", "At a charge of 0 the defect can capture a hole from the valence-band top, which frees 3.99 eV. Its luminescence isn't settled, since its levels aren't, so these numbers are only for information. The atoms then move, by 4.3 amu^½ Å in mass-weighted distance, and give 1.64 eV to phonons, so the emission peaks at 2.35 eV. Of that relaxation, 0.41 eV is the correction for the cell's size, mostly for the ions' polarisation beyond it. The motion and its forces are only those within the cell. By the forces that set off that motion, the phonons' mean energy is 21 meV, and so the Huang–Rhys factor is 77. That makes the band 0.44 eV wide at half its height in the cold, and 0.70 eV at 300 K. The two states' parabolas cross 0.84 eV up, which is the classical barrier to capture without light. Any error in HSE06's gap passes into these energies.", "These further numbers aren't settled. A state at a charge of −1 isn't counted, since the whole cell rearranged. If it is counted, then by r²SCAN's own states, at +1, 0 and −1, without the trapped one, (+1/−1) lies 0.81 eV below the conduction-band bottom."], "on_the_method": {"known_error": "This sort of defect wasn't checked systematically, but donors' levels deeper than 0.1 eV were 0.4 eV from measured ones on average, and anion vacancies' 0.6 eV; formation energies were 0.5 eV off for Schottky and Frenkel pairs, nearly all in halides, and a like calculation of neutral oxygen vacancies was 0.8 eV off."}}, "run_times": {"this_property": ["Our DFT code, r²SCAN single point (15 atoms, 3×3×3 k-mesh): 8 s on 4 vCPUs (AMD EPYC).", "Our DFT code, HSE06 single point (15 atoms, 16 k-points): 18 s on 16 vCPUs (AMD EPYC).", "Our DFT code, r²SCAN single point with band energies (15 atoms, 4×4×4 k-mesh, bands at 4 k-points): 8 s on 4 vCPUs (AMD EPYC).", "Our DFT code, r²SCAN DFPT Γ-point phonons, permittivity and Born charges with their ground state (15 atoms, 3×3×3 k-mesh, further k-points of its own for the field's response): 25 s on 16 vCPUs (AMD EPYC).", "pydefect, finite-size charge corrections, 11 runs: 2 to 3 s each on 4 vCPUs, summing to 29 s.", "Its runs, timed or not, include those on the perfect crystal, and any on an element, but not those behind its hull of competing phases."]}}